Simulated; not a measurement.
{"formula": "GdSi", "space_group": "Pnma", "property": "relaxed structure and ground state", "method": {"name": "BEEF-vdW", "program": "VASP 6.6.1", "in_general": "The crystal is relaxed with density functional theory in VASP, a plane-wave PAW code, using BEEF-vdW, a nonlocal van der Waals functional that was trained on molecules, solids and surfaces, with spin. DFT starts from a learned potential's guess (PET-MAD or PET-OMat) where that lies near the starting structure, and from the starting structure too where the guess goes far. A few collinear magnetic orders are tried wherever a moment survives, and the relaxation keeps the starting symmetry unless such an order lowers it. All this is at 0 K, for perfectly ordered crystals, without zero-point energy, spin–orbit coupling or a Hubbard U. VASP gives the energies, forces and stresses, and our own optimiser moves the atoms and the cell, with the stress corrected for the finite cutoff."}, "structure": {"cell": {"a": 8.044, "b": 3.869, "c": 5.774}, "sites": [["Gd", "4c", 0.1788, 0.25, 0.1136], ["Si", "4c", 0.0373, 0.25, 0.6252]], "relaxed_in": "BEEF-vdW", "starting_structure": "a measured one from the Crystallography Open Database", "before_relaxation": {"space_group": "Pnma", "cell": {"a": 7.973, "b": 3.858, "c": 5.753}, "sites": [["Gd", "4c", 0.1791, 0.25, 0.1143], ["Si", "4c", 0.0371, 0.25, 0.6269]]}}, "values": {"volume_Å3_per_atom": 22.47, "density_g_per_cm3": 6.85, "formation_energy_eV_per_atom": -0.772, "band_gap_eV": 0.0, "magnetic_order": "antiferromagnetic", "net_spin_moment_μB_per_formula_unit": 0.0, "largest_atomic_spin_moment_μB": 7.04}, "measured": ["Measured at an unlisted temperature: a = 7.973 Å, b = 3.858 Å and c = 5.753 Å (Nagaki and Simon, Acta Crystallographica C, 1990; COD 9007791). The relaxed volume is 1.6% larger. In the measured cell, the relaxed fractional coordinates put every atom within 0.01 Å of its measured place."], "notes_on_the_results": {"notes": ["Relaxed GdSi: space group Pnma, 8 atoms in the primitive cell, 22.47 Å³ per atom, 6.85 g/cm³", "Neighbours: Gd has 7 Si at 2.99 to 3.20 Å and 6 Gd (4 at 3.66 and 2 at 3.71 Å). Si has 2 Si at 2.49 Å (102° apart) and 7 Gd at 2.99 to 3.20 Å.", "Formation energy: −0.772 eV per atom, from hcp Gd (space group P6_3/mmc, antiferromagnetic in BEEF-vdW, unlike the real metal) and Si (space group Fd-3m).", "Magnetism: antiferromagnetic, with no net moment. Spins are opposed in half of the Gd–Gd pairs at 3.66 Å and in half at 3.71 Å. The moments within atomic spheres, whose radii are about 0.4 of each atom's shortest bond and so grow with it, are Gd ±7.04 μB.", "This is the lowest state found from 13 collinear starts. On the structure relaxed from parallel spins, rougher runs with fewer k-points give the states these energies in meV per Gd, by the share of Gd–Gd pairs that are opposed: this order (half at 3.65 Å, half at 3.72 Å, all at 4.31 Å, none at 5.77 Å and all at 5.81 Å), −6.0; half at 3.65 Å, half at 3.72 Å, none at 4.31 Å, none at 5.77 Å and none at 5.81 Å, −3.0; half at 3.65 Å, none at 3.72 Å, half at 4.31 Å, all at 5.77 Å and half at 5.81 Å, −2.5; half at 3.65 Å, half at 3.72 Å, all at 4.31 Å, all at 5.77 Å and none at 5.81 Å, −1.1; parallel, 0; all at 3.65 Å, none at 3.72 Å, all at 4.31 Å, none at 5.77 Å and all at 5.81 Å, +11.6. With each relaxed and with the full k-points, this state lies 6.4 meV per Gd below parallel spins. The list leaves out further states, from −0.1 up.", "Band gap (BEEF-vdW): none, so it is a metal. The density of states at the Fermi level, averaged over about 0.1 eV, is 0.49 per eV per atom."]}, "run_times": {"this_calculation": ["VASP, BEEF-vdW single point, 11 runs (8 atoms, spin-polarised): from 58 s (36 k-points, light settings) to 4.5 min (256 k-points) on 16 vCPUs (AMD EPYC), summing to 30 min.", "VASP, BEEF-vdW single point, 10 runs (16 atoms, spin-polarised): from 2.6 min (64 k-points, light settings) to 5.8 min (128 k-points) on 32 vCPUs, summing to 43 min.", "The learned potential PET-OMat, finite-difference Hessian to precondition DFT's relaxation, 2 runs: 8 s (8 atoms) and 8 s (16 atoms) on 4 vCPUs (Intel Xeon).", "VASP, BEEF-vdW relaxation (8 atoms, 108 k-points, spin-polarised, 4 steps): 13 min on 16 vCPUs (AMD EPYC).", "VASP, BEEF-vdW relaxation (16 atoms, 54 k-points, spin-polarised, 4 steps): 15 min on 32 vCPUs (AMD EPYC).", "VASP, BEEF-vdW single point with band energies (16 atoms, 128 k-points, bands at 127 k-points, spin-polarised): 27 min on 32 vCPUs (AMD EPYC).", "Together these used 57 vCPU-hours."]}}